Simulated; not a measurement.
{"formula": "Ga2O3", "space_group": "C2/m", "property": "point defect", "of": {"defect": "interstitial Cr"}, "method": {"name": "r²SCAN supercell at one k-point, searched from several starting structures in PBEsol, corrected for its size, and set against HSE06's band edges, with the energies of the states that are stable or nearly so from a larger supercell of 160 atoms", "program": "VASP 6.6.1, with our DFT code for the band edges and the permittivity, and pydefect 0.10.1 for the correction", "known_error": "Twenty-nine levels of Ti to Cu, nearly all in tetrahedral semiconductors, were 0.2 eV from measured ones on average, but both in gaps of over 3.5 eV were 0.8 too high; formation energies were 0.5 eV off for Schottky and Frenkel pairs, nearly all in halides, and a like calculation of neutral oxygen vacancies was 0.8 eV off; those tests had no larger supercell."}, "notes": ["Charges from +6 to 0 were calculated, in a supercell of 80 atoms whose images lie 9.5 Å apart. There, at one mean-value k-point, away from Γ, VASP relaxed 77 defect structures with PBEsol, and then, with r²SCAN, the best at each charge that the defect held. A relaxation stops, often at its first step in the second functional, once it is predicted to gain under 4 meV more in the first or 8 meV in the second, and that gain is counted. One that runs out of steps may have up to 50 meV left. The size correction (after Kumagai and Oba) uses a static permittivity of 10.0 to 12.4 by axis.", "The remaining notes are on the crystal's structure and ground state.", "The gap in r²SCAN is typically 20 to 30% too narrow, by our tests."], "structure": {"cell": {"a": 12.255, "b": 3.039, "c": 5.808, "beta": 103.81}, "sites": [["Ga", "4i", 0.0905, 0, 0.2948], ["Ga", "4i", 0.3413, 0, 0.1855], ["O", "4i", 0.1642, 0, 0.6092], ["O", "4i", 0.1733, 0, 0.0635], ["O", "4i", 0.4963, 0, 0.7562]], "relaxed_in": "r²SCAN", "starting_structure": "a measured one from the Crystallography Open Database"}, "values": {"host_band_gap_eV": 4.18, "stable_charges": [4, 3, 1, 0], "further_charges_may_be_stable": true, "transition_levels": [{"charges": "+4/+3", "above_valence_band_eV": 0.96, "below_conduction_band_eV": 3.22}, {"charges": "+3/+1", "above_valence_band_eV": 3.67, "below_conduction_band_eV": 0.51}, {"charges": "+1/0", "above_valence_band_eV": 3.87, "below_conduction_band_eV": 0.31}], "formation_energy_with_fermi_level_at_valence_band_top_eV": {"+6": -6.26, "+5": -6.35, "+4": -6.76, "+3": -5.8, "+2": -1.88, "+1": 1.54, "0": 5.4}, "formation_energy_with_fermi_level_in_mid_gap_eV": 0.46, "growth_for_these_energies": {"favours_the_defect": "most", "chemical_potentials_from_elements_at_0_K_eV": {"Cr": -1.05}, "in_equilibrium_with": ["solid GaO from our own calculations", "solid Cr₂O₃ from the Materials Project"]}, "unpaired_electrons": {"+4": 2, "+3": 3, "+1": 5, "0": 4}, "capture_of_a_carrier": {"charge_before": 4, "captures": "electron", "zero_phonon_line_eV": 3.22, "relaxation_energy_eV": 1.03, "mean_phonon_energy_meV": 74, "huang_rhys_factor": 13.8, "classical_barrier_to_nonradiative_capture_eV": 1.17, "emission_peak_if_radiative_eV": 2.19, "emission_width_at_300_K_eV": 0.69}}, "ground_state": {"method": "r²SCAN", "program": "our DFT code", "energy_above_hull_meV_per_atom": 0, "magnetic_order": "none"}, "notes_on_the_results": {"notes": ["Aligned by the mean electrostatic potential, HSE06's valence-band top lies 0.85 eV below r²SCAN's, and its conduction-band bottom 0.33 eV above r²SCAN's, whose gap is 3.00 eV with the supercell's settings. Unless it is said below, a deep level stays put while those edges move, so its depth changes by that edge's shift.", "With r²SCAN, VASP also relaxed the states that are stable or nearly so in a larger supercell, of 160 atoms whose images lie 12.2 Å apart, and corrected them likewise. That changed their energies by +1.05 eV at +6, +0.79 eV at +5, +0.16 eV at +4, +0.20 eV at +3, +0.12 eV at +2, −0.02 eV at +1 and −0.06 eV at 0. The results include those changes, while the structures, the relaxation that follows a capture and any other state's energy are the first cell's. Counting from the valence-band top, the first cell alone gave (+6/+5) at 0.17 eV; (+5/+4) at 0.21 eV; (+4/+3) at 0.92 eV; (+3/+1) at 3.78 eV; (+1/0) at 3.91 eV. A still larger cell might move (+3/+1) and the formation energy by up to as much again, either way.", "The level (+3/+1) takes more than one electron at once (negative U), and there the charge +2 lies 0.26 eV higher.", "At a charge of +4, with two unpaired electrons and 88% of the atoms' spin on one Cr, it has 6 O at 1.80 to 2.09 Å, and one Ga atom has moved 1.6 Å away from it. At a charge of +3, with three unpaired electrons and 95% of the atoms' spin on one Cr, it has 6 O at 1.90 to 2.10 Å, and one Ga atom has moved 1.5 Å away from it. At a charge of +1, with five unpaired electrons and 80% of the atoms' spin on one Cr, it has 4 O at 1.93 to 2.19 Å, and one Ga atom has moved 0.7 Å away from it. At a charge of 0, with four unpaired electrons and 86% of the atoms' spin on one Cr, it has 4 O at 1.95 to 2.17 Å and 1 Ga at 2.29 Å.", "At a charge of +6 it or the atoms near it can rearrange, but the best such structure that was found misses being stable by 0.50 eV where it comes nearest: it has 4 O at 1.61 to 1.89 Å, and 2 Ga atoms have moved 1.4 Å away from it.", "From its element at 0 K, whatever else that would form, it costs 1.05 eV less.", "At a charge of +4 the defect can capture an electron from the conduction-band bottom, which frees 3.22 eV. The atoms then move, by 3.2 amu^½ Å in mass-weighted distance, and give 1.03 eV to phonons, so the emission peaks at 2.19 eV. Of that relaxation, 0.32 eV is the correction for the cell's size, mostly for the ions' polarisation beyond it. The motion and its forces are only those within the cell. By the forces that set off that motion, the phonons' mean energy is 74 meV, and so the Huang–Rhys factor is 14. That makes the band 0.65 eV wide at half its height in the cold, and 0.69 eV at 300 K. The two states' parabolas cross 1.2 eV up, which is the classical barrier to capture without light. Any error in HSE06's gap passes into these energies. Stiff modes rule the phonons' mean energy, so the Huang–Rhys factor is a lower bound. This isn't the light of a transition within Cr's own d or f shells, which wasn't calculated. In our tests in GaN, this method's emission peaks were 0.15 to 0.9 eV too low.", "At a charge of +4, +2 and 0 at least one starting structure didn't settle, or rearranged the whole cell, and is left out. Where Cr has a partly filled d or f shell, its levels are less sure, since r²SCAN misplaces such a shell. At a charge of +2 a state with two unpaired electrons lay lowest in PBEsol, but had some of its charge in a band. So the one that was kept, with four unpaired electrons, may be an excited state, and that charge more stable than it seems. No run was made at a negative charge, since the search stops where PBEsol shows no level of the defect's own for more electrons, so such a state isn't ruled out.", "O₂ is taken as no richer than at 1000 K and 1 bar, and all else is at 0 K. With the Fermi level less than 1.93 eV above the valence-band top its energy is below zero, so it would form until it had pushed the Fermi level back.", "The size correction reaches 6.0 eV in the first supercell, so the energy at a charge of +6, +5, +4 and +3 is less sure. Only its likeliest places were calculated, so a lower one may have been missed. Only the nearest neighbours are listed, so longer bonds may be left out. HSE06 often makes so wide a gap too narrow, by a few tenths of an eV or, in the widest, by over 2 eV, so levels may lie further from one edge or both than is given, and one just inside the true gap may be missed. The edges' error also passes into the formation energies of charged states, and of those with a shallow or localised carrier.", "The functionals r²SCAN and HSE06 agree that this defect can turn positive (a donor level), and that it is stable at a charge of +4, +3, +1 and 0. A level counts here however deep it is, and needn't dope the crystal. Further charges may be stable in each. The defect has no settled list of charges in DD-RSH-CAM. Of the levels that can be compared, (+4/+3) differs most: r²SCAN and HSE06 put it 23% and 13% of the way up their gaps, and differ by 10% of the gap. Levels that aren't settled in DD-RSH-CAM are left out of this comparison, and the functionals may differ more on those. These results aren't independent: each hybrid starts from r²SCAN's structures and spins and tries no other charge, and r²SCAN takes HSE06's band edges.", "Across a series of dopants between the atoms in this crystal, r²SCAN, HSE06 and DD-RSH-CAM mostly agree on the trend of the levels that all three give as values. Among 9 dopants, 30 pairs of those levels have the same charges and lie at least 5% of the gap apart in some functional, and all three put 28 of these pairs in the same order. That leaves out any level that one of them doesn't settle, on which they may agree less. On whether a dopant can turn positive, negative, both or neither anywhere in the gap, they agree for 9 of the 9 whose stable charges all three give."]}, "run_times": {"this_property": ["Our DFT code, r²SCAN single point (10 atoms, 96 k-points): 14 s on 4 vCPUs (Intel Xeon).", "Our DFT code, HSE06 single point with band energies (10 atoms, 72 k-points, bands at 5 k-points): 32 s on 16 vCPUs (Intel Xeon).", "Our DFT code, r²SCAN single point with band energies (10 atoms, 200 k-points, bands at 4 k-points): 5 s on 4 vCPUs (Intel Xeon).", "Our DFT code, r²SCAN DFPT Γ-point phonons, permittivity and Born charges with their ground state (10 atoms, 96 k-points, further k-points of its own for the field's response): 20 s on 16 vCPUs (Intel Xeon).", "pydefect, finite-size charge corrections, 72 runs: 1 to 5 s each on 4 vCPUs, summing to 2.7 min.", "Its runs, timed or not, include those on the perfect crystal, and any on an element, but not those behind its hull of competing phases."]}}